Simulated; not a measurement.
{"formula": "K2NaInP2", "space_group": "Ibam", "property": "effective masses", "method": {"name": "r²SCAN+rVV10 without spin–orbit coupling or phonons, as the bare bands' conductivity masses, averaged over each edge's carriers at 300 K", "program": "The DFT code and BoltzTraP2 26.3.1", "known_error": "In our tests against HSE06 with spin–orbit coupling, r²SCAN's mean masses were 8% off for the electrons of 12 semiconductors and 13% off for the holes of nine, which were mostly too light."}, "notes": ["A carrier's mass is the harmonic mean over directions.", "The distance to the next band is the least at one k-point, among the states within 0.1 eV of the edge.", "Values are capped at 50 mₑ. A heavier mass is only rough, and the interpolation's noise can make it far too light.", "Coordinates of k are in the reciprocal axes of the conventional cell.", "The remaining notes are on the crystal's structure and ground state.", "The gap in r²SCAN+rVV10 is typically 20 to 30% too narrow, by our tests."], "values": {"electron_mass_mₑ": 0.21, "electron_masses_by_direction_mₑ": {"along c": 0.19, "along a": 0.21, "along b": 0.21}, "electron_density_of_states_mass_mₑ": 0.2, "effective_density_of_conduction_states_at_300_K_per_cm3": 2.2e+18, "conduction_bottom_at": "Γ", "distance_to_the_next_conduction_band_eV": 0.43, "hole_mass_mₑ": 1.4, "hole_masses_by_direction_mₑ": {"along a": 0.68, "along c": 1.6, "along b": "over 50"}, "hole_density_of_states_mass_mₑ": 2.9, "effective_density_of_valence_states_at_300_K_per_cm3": 1.2e+20, "valence_top_at": "zone-boundary point k = (0, 1, 0)", "distance_to_the_next_valence_band_eV": 0.07}, "structure": {"cell": {"a": 6.591, "b": 14.84, "c": 6.591}, "sites": [["K", "8j", 0.2369, 0.1765, 0], ["Na", "4a", 0, 0, 0.25], ["In", "4b", 0.5, 0, 0.25], ["P", "8j", 0.2167, 0.4004, 0]], "relaxed_in": "r²SCAN+rVV10", "starting_structure": "a measured one from the Crystallography Open Database"}, "ground_state": {"method": "r²SCAN+rVV10", "program": "dft", "energy_above_hull_meV_per_atom": 0, "magnetic_order": "none"}, "notes_on_the_results": {"notes": ["The valence band comes within 0.02 eV of its top at Γ too.", "Holes, whose edge lies at the zone-boundary point k = (0, 1, 0): 0.68 mₑ along a, 1.59 along c and 53 along b, with a harmonic mean of 1.41. Their band comes within 0.02 eV of that edge at Γ, where the gap counts as direct. Their density-of-states mass, with all bands and valleys, is 2.91 mₑ. At the edge's own wavevector, the next band lies 0.14 eV lower. Among the states within 0.1 eV of the edge, that vertical distance falls to about 0.07 eV."]}, "run_times": {"this_property": ["r²SCAN+rVV10 single point with band energies, 6 runs (12 atoms, 32 k-points): from 7 s (bands at 40 k-points) to 18 s (bands at 251 k-points) on 16 vCPUs (AMD EPYC), summing to 74 s.", "r²SCAN+rVV10 single point with band energies (12 atoms, 32 k-points, bands at 1 k-point): 11 s on 4 vCPUs (AMD EPYC).", "BoltzTraP2, band interpolation and Boltzmann transport (12 atoms, 6 bands, 604 irreducible k-points): 15 s on 4 vCPUs (AMD EPYC).", "Together these used 21 vCPU-minutes."]}}